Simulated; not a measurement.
{"formula": "C8H8O2S2", "space_group": "P-1", "property": "electric field gradients and quadrupole couplings", "method": {"name": "r²SCAN+rVV10", "program": "dft", "known_error": "In our tests on 74 crystals, 83 quadrupole couplings of various elements lay typically 10% from the measured ones, and within 25% four times in five, though small ones can be far off."}, "notes": ["The gradients are for atoms at rest. Vzz is the tensor's principal value of largest size. A coupling is the size of eQVzz/h, for the isotope's tabulated quadrupole moment Q (Stone, IAEA, INDC(NDS)-0833, 2021). A site's number counts its element's sites in the structure's order.", "Our tests had no ²H. Where water or a CH₃, NH₃ or NH₄ group turns, a measured coupling is an average, and can be far smaller."], "caution": "Some of these results are doubtful; see the notes after them.", "structure": {"cell": {"a": 3.819, "b": 5.674, "c": 9.432, "alpha": 85.8, "beta": 79.73, "gamma": 87.53}, "sites": [["C", "2i", 0.0541, 0.4675, 0.3494], ["C", "2i", 0.146, 0.3191, 0.5888], ["C", "2i", 0.187, 0.2967, 0.4355], ["C", "2i", 0.2877, 0.1889, 0.123], ["H", "2i", 0.1182, 0.0483, 0.1783], ["H", "2i", 0.3344, 0.1406, 0.395], ["H", "2i", 0.3103, 0.1858, 0.0064], ["H", "2i", 0.4493, 0.8312, 0.8477], ["O", "2i", 0.2746, 0.1716, 0.6695], ["S", "2i", 0.0891, 0.4736, 0.1651]], "relaxed_in": "r²SCAN+rVV10", "starting_structure": "a measured one from the Crystallography Open Database"}, "values": {"sites": {"C1": {"Vzz_1e21_V_per_m2": -2.87, "asymmetry": 0.85}, "C2": {"Vzz_1e21_V_per_m2": 4.12, "asymmetry": 0.29}, "C3": {"Vzz_1e21_V_per_m2": 1.9, "asymmetry": 0.55}, "C4": {"Vzz_1e21_V_per_m2": 2.9, "asymmetry": 0.07}, "H1": {"Vzz_1e21_V_per_m2": 2.66, "asymmetry": 0.03, "isotope": "2H", "quadrupole_coupling_size_MHz": 0.184, "highest_NQR_line_MHz": 0.139}, "H2": {"Vzz_1e21_V_per_m2": 2.71, "asymmetry": 0.09, "isotope": "2H", "quadrupole_coupling_size_MHz": 0.187, "highest_NQR_line_MHz": 0.144}, "H3": {"Vzz_1e21_V_per_m2": 2.76, "asymmetry": 0.05, "isotope": "2H", "quadrupole_coupling_size_MHz": 0.191, "highest_NQR_line_MHz": 0.146}, "H4": {"Vzz_1e21_V_per_m2": 2.82, "asymmetry": 0.04, "isotope": "2H", "quadrupole_coupling_size_MHz": 0.195, "highest_NQR_line_MHz": 0.148}, "O": {"Vzz_1e21_V_per_m2": -17.4, "asymmetry": 0.16, "Vzz_axis": "at 90° to its shortest bond (to C)", "isotope": "17O", "quadrupole_coupling_size_MHz": 10.8, "highest_NQR_line_MHz": 3.21}, "S": {"Vzz_1e21_V_per_m2": 17.9, "asymmetry": 0.91, "isotope": "33S", "quadrupole_coupling_size_MHz": 30.0, "highest_NQR_line_MHz": 17.0}}}, "ground_state": {"method": "r²SCAN+rVV10", "program": "dft", "energy_above_hull_meV_per_atom": 216, "magnetic_order": "none"}, "notes_on_the_results": {"notes": ["By Löwdin's projections, O's p orbital along the axis of Vzz holds 1.85 electrons, and the two across it 1.44 each on average. These counts move charge from anions to cations, so they compare only between sites with like neighbours, and to about 0.03 electron. In our tests such counts followed large changes of a gradient, but not always those of about 10%.", "Where the asymmetry is near 1, Vzz's sign and axis say little.", "The remaining notes are on the crystal's structure and ground state.", "Its volume ends 8% smaller than in the measured structure from which it began. The calculation leaves out thermal and zero-point expansion.", "In our tests on crystals of molecules, so narrow a gap in r²SCAN+rVV10 was typically 25 to 40% narrower than HSE06's, which may itself be too narrow."]}, "run_times": {"this_property": ["r²SCAN+rVV10 single point with electric field gradients (20 atoms, 200 k-points): 10 s on 16 vCPUs (AMD EPYC).", "r²SCAN+rVV10 single point (20 atoms, 200 k-points): 14 s on 16 vCPUs (AMD EPYC).", "Together these used 6.4 vCPU-minutes."]}}